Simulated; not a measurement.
{"formula": "Rb4(O2)Br3", "space_group": "C2/c", "property": "refractive index and optical absorption", "method": {"name": "r²SCAN+rVV10 by independent particles, moved to HSE06's gap, without excitons, local fields, phonons or spin–orbit coupling", "program": "dft", "known_error": "We have no test on magnets, and in our tests on 54 other crystals with direct gaps over 1.2 eV, it missed the refractive index measured below the gap by 3% on average."}, "notes": ["The onsets share the error of HSE06's gap. We have no test on such magnets, and in our tests on 44 magnetic insulators of 3d metals HSE06 missed the measured gap by 0.7 eV on average.", "The remaining notes are on the crystal's structure and ground state.", "Where the moments lie on non-metals, the gap in r²SCAN+rVV10 can be far narrower than a hybrid functional's.", "r²SCAN+rVV10 can choose the wrong magnetic order, or give one to a crystal that really has none."], "caution": "Some of these results are doubtful; see the notes after them.", "values": {"refractive_index_at_long_wavelengths": 1.55, "electronic_permittivity": 2.42, "refractive_index_at_589_nm": 1.57, "refractive_index_at_589_nm_by_polarisation": {"perpendicular to the bc plane": 1.56, "along b": 1.57, "along c": 1.59}, "birefringence_at_long_wavelengths": 0.021, "birefringence_at_589_nm": 0.024, "abbe_number": 39, "onset_of_direct_absorption_at_1_per_μm_eV": 4.55, "onset_above_band_gap_eV": 1.73, "onset_of_direct_absorption_at_10_per_μm_eV": 4.72, "direct_absorption_at_589_nm_per_μm": 0, "efficiency_of_an_ideal_solar_cell_0.5_μm_thick_by_direct_absorption_percent": 0.6}, "structure": {"cell": {"a": 15.433, "b": 9.015, "c": 8.636, "beta": 90.07}, "sites": [["Rb", "8f", 0.0662, 0.2249, 0.0177], ["Rb", "8f", 0.2168, 0.4622, 0.3385], ["O", "8f", 0.2494, 0.2842, 0.0686], ["Br", "4e", 0, 0.5232, 0.25], ["Br", "8f", 0.1324, 0.1173, 0.3902]], "relaxed_in": "r²SCAN+rVV10", "starting_structure": "a calculated one from the Alexandria database"}, "ground_state": {"method": "r²SCAN+rVV10", "program": "dft", "energy_above_hull_meV_per_atom": 42, "magnetic_order": "ferromagnetic", "kind_of_order_is_decided_in_this_method": false}, "notes_on_the_results": {"notes": ["Every transition is moved up by 1.74 eV, which makes the least direct gap 2.81 eV, as in HSE06. That is also its band gap.", "The transition across r²SCAN+rVV10's least direct gap, at Γ, is forbidden or nearly so: its Kane energy 2|p|²/m is under 0.01 eV. No transition at that point up to 3.0 eV higher has a mean Kane energy of 1 eV.", "Direct absorption that is under 1 per μm, but can still matter in a thick piece, begins at the least direct gap of 2.81 eV.", "Some polarisation reaches 1 per μm at 2.84 eV, but from 2.90 to 4.52 eV none does, and only at 4.60 eV do they all. The first polarisation lies along b and the last at 36° from a, 90° apart. In between, the strongest absorption falls back to 0.00 per μm, at 3.06 eV.", "Up to 10 eV, the mean ε₂, smoothed by 0.1 eV, has peaks of 0.65 at 4.8 eV and 1.6 at 7.4 eV.", "Sunlight (AM1.5G) offers 3.0 mA/cm² above the band gap of 2.81 eV, of which a film 500 nm thick on a mirror, with no reflection at its front, absorbs 0.3. With only the radiative loss of a perfect absorber with that gap, a film's efficiency would be 0.6%. That is as uncertain as the absorption near the edge.", "The shift exceeds the gap that it corrects, so the strength of the absorption near the edge is uncertain. Where that absorption is strong, the index is uncertain too, even at long wavelengths. In a magnet one shift for all transitions is crude, and those within an ion's own shell, which colour many such crystals, are missing.", "A weaker band lies below the main absorption, and the onset at 1 per μm may be either's.", "The remaining notes are on the crystal's structure and ground state.", "The magnetic order is undecided, since the lowest states are too close to rank with confidence."]}, "run_times": {"this_property": ["HSE06 single point with band energies (18 atoms, 18 k-points, bands at 4 k-points, spin-polarised): 60 s on 32 vCPUs (Intel Xeon).", "r²SCAN+rVV10 single point with independent-particle optics (18 atoms, 72 k-points, 36-point k-mesh for the optics, 173 bands, k·p interpolation between the k-points, spin-polarised): 81 s on 16 vCPUs (Intel Xeon).", "r²SCAN+rVV10 single point with independent-particle optics (18 atoms, 72 k-points, 1 k-point for the optics, 30 empty bands, spin-polarised): 83 s on 16 vCPUs (Intel Xeon).", "Together these used 76 vCPU-minutes."]}}